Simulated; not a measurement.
{"formula": "GeO2", "space_group": "P4_2/mnm", "property": "a dopant's or impurity's charge states, levels and formation energy", "of": {"defect": "Si on Ge's site"}, "series": ["Guests on Ge's site in GeO2 (P4_2/mnm)", "Si on Ge's site in different crystals"], "results": {"r²SCAN": {"method": {"name": "r²SCAN supercell at one k-point, searched from several starting structures in PBEsol, corrected for its size, and set against HSE06's band edges, with the energies of the states that are stable or nearly so from a larger supercell of 234 atoms", "program": "VASP 6.6.1 for the supercells and the alignment of the band edges, and our DFT code for the host's permittivities, gap in HSE06 and competing phases, with our own scripts for the search, the relaxations and the size correction", "known_error": "As it's run here, against 16 measured levels of s and p elements on a site (12 in Si or Ge), this method was 0.09 eV off on average, or 7% of the gap (34% at worst), where guessing mid-gap is 31% off. That passed our mark. It gave no value for 2 more. The tests of the method as it's run here weren't blind: the calculation, and our rules for which values count, were refined after results on those cases had been seen, though nothing was fitted to them. Localised holes have come out as much as 0.8 eV too deep, which for Zn in Ga₂O₃ was 108% of the measured depth. Formation energies were checked only for 8 interstitial 3d metals in Si, and were 0.43 eV (16%) from measured ones on average, and mostly too low.", "formation_energies": "They are VASP's, all raised by 0.10 eV, which is our DFT code's difference from it on single points at a charge of 0, each with its own elements. That is because VASP's PAW files here are lighter."}, "values": {"host_band_gap_in_HSE06_eV": 3.76, "stable_charges": [1, 0], "transition_levels": [{"charges": "+1/0", "rests_on": "the carrier's orbital in the distorted cell without it, which avoids self-interaction", "above_valence_band_eV": 0.22, "below_conduction_band_eV": 3.53}], "formation_energy_with_fermi_level_at_valence_band_top_eV": {"+1": 0.48, "0": 0.7}, "formation_energy_with_fermi_level_in_mid_gap_eV": 0.7, "growth_for_these_energies": {"favours_the_defect": "most", "chemical_potentials_from_elements_at_0_K_eV": {"Si": -3.61, "Ge": 0.0}, "in_equilibrium_with": ["solid SiO₂ from the Materials Project"]}, "unpaired_electrons": {"+1": 1, "0": 0}}, "bader_charges": {"method": "Bader's partition of r²SCAN's density in our DFT code, on VASP's structures and spins, in units of e. They are usually much smaller than formal charges.", "by_the_cell's_charge": {"0": {"guest": 3.34, "atom_that_it_replaces": 2.61, "nearest_neighbours": [{"element": "O", "count": 6, "mean_charge": -1.42, "in_the_perfect_crystal": -1.3}]}}}, "second_code": {"method": "Our DFT code repeated the stable states in r²SCAN as single points on VASP's structures and spins, with its own PAW files and its own energies of the elements. It then searched each for a lower electronic state, with the spin free and the atoms held. The structures, the band edges, any change in a larger supercell and any hydrogen-like estimate are taken from the first calculation, so those aren't checked. For a localised carrier only the closed shell at its structure was repeated, since its energy is taken from that.", "levels_above_valence_band": {"(+1/0)": {"VASP_eV": 0.22, "dft_eV": 0.23, "difference_as_percent_of_the_gap": 0.2}}, "formation_energy_from_the_elements_in_mid_gap": {"VASP_eV": -3.01, "dft_eV": -2.91, "difference_as_percent": 3.4}, "search_by_charge": {"0": "It found no state more than 0.05 eV lower."}}}, "HSE06": {"method": {"name": "HSE06 supercell at one k-point, with the atoms relaxed from where r²SCAN left them after a search in PBEsol, and corrected for its size, with r²SCAN's changes of energy in a larger supercell of 234 atoms", "program": "Our DFT code, after the semilocal runs in VASP 6.6.1, with our own scripts for the search, the relaxations and the size correction", "known_error": "As it's run here, against 18 measured levels of s and p elements on a site (13 in Si or Ge), this method was 0.08 eV off on average, or 9% of the gap (36% at worst), and mostly too high, where guessing mid-gap is 32% off. That passed our mark. The tests of the method as it's run here weren't blind: the calculation, and our rules for which values count, were refined after results on those cases had been seen, though nothing was fitted to them. It usually binds a localised hole less deeply than the study in r²SCAN does."}, "values": {"host_band_gap_eV": 3.78, "stable_charges": [0], "transition_levels": []}}, "DD-RSH-CAM": {"method": {"name": "DD-RSH-CAM supercell at one k-point, with the atoms relaxed from where r²SCAN left them after a search in PBEsol, and corrected for its size, with r²SCAN's changes of energy in a larger supercell of 234 atoms", "program": "Our DFT code, after the semilocal runs in VASP 6.6.1, with our own scripts for the search, the relaxations and the size correction", "known_error": "As it's run here, against 16 measured levels of s and p elements on a site (13 in Si or Ge), this method was 0.10 eV off on average, or 10% of the gap (42% at worst), and mostly too high, where guessing mid-gap is 31% off. That passed our mark. It gave no value for 2 more. The tests of the method as it's run here weren't blind: the calculation, and our rules for which values count, were refined after results on those cases had been seen, though nothing was fitted to them. Localised holes have come out over 1 eV too deep, which for Li in MgO is over 150% of the measured depth."}, "values": {"host_band_gap_eV": 5.19, "stable_charges": [2, 1, 0], "transition_levels": [{"charges": "+2/+1", "above_valence_band_eV": 0.48, "below_conduction_band_eV": 4.72}, {"charges": "+1/0", "above_valence_band_eV": 1.05, "below_conduction_band_eV": 4.14}], "capture_of_a_carrier": {"charge_before": 1, "captures": "electron", "zero_phonon_line_eV": 4.14, "relaxation_energy_eV": 1.51, "mean_phonon_energy_meV": 68, "huang_rhys_factor": 22.0, "classical_barrier_to_nonradiative_capture_eV": 1.15, "emission_peak_if_radiative_eV": 2.63, "emission_width_at_300_K_eV": 0.81}, "further_charges_may_be_stable": true}}}, "agreement": "The functionals r²SCAN, HSE06 and DD-RSH-CAM disagree on whether this defect can turn positive (a donor level): in r²SCAN it is stable at a charge of +1 and 0; in HSE06 at 0; in DD-RSH-CAM at +2, +1 and 0. A level counts here however deep it is, and needn't dope the crystal. Further charges may be stable in DD-RSH-CAM. The one level that can be compared is (+1/0): r²SCAN and DD-RSH-CAM put it 6% and 20% of the way up their gaps, and differ by 14% of the gap. These results aren't independent: the hybrids start from r²SCAN's structures and spins, or from each other's, and try no other charge, and r²SCAN takes HSE06's band edges.", "formation_energy_from_the_elements_in_mid_gap": {"about": "The guest comes from its element at 0 K, and any atom that it replaces returns to its own, so no compound limits their chemical potentials. The Fermi level is in the middle of HSE06's gap, and each method has its own lowest charge there. The elements have r²SCAN's structures and magnetic orders in each method, but for weak moments and moves worth under 0.05 eV, and any change that r²SCAN found in a larger supercell is added in each. Unless it's noted otherwise, the r²SCAN and rev-vdW-DF2 values are VASP's, shifted by our DFT code's difference from it on single points in r²SCAN. The HSE06 value comes from the same code and supercells as its levels, with no dispersion forces. The rev-vdW-DF2 value comes from single points in VASP on r²SCAN's structures and spins, at each charge within 0.5 eV of the lowest in r²SCAN. HSE06's and rev-vdW-DF2's formation energies haven't been checked against measurements.", "r²SCAN": {"program": "VASP, shifted towards our DFT code", "charge": 0, "energy_eV": -2.91}, "HSE06": {"program": "our DFT code", "charge": 0, "energy_eV": -2.87, "by_charge_with_fermi_level_at_valence_band_top_eV": {"0": -2.87}}, "rev-vdW-DF2": {"program": "VASP, shifted towards our DFT code", "charge": 0, "energy_eV": -3.19}, "agreement": {"on_the_sign": "they agree", "spread_eV": 0.32, "spread_as_percent_of_the_mean_size": 11}}, "explaining_quantities": {"about": "These are for the first supercell, and the charges that came out stable, except those whose energy is only an estimate. Each functional relaxes from the last one's structure, and stops once it's predicted to gain under 8 meV more (16 in r²SCAN, after its first step), so distances may be a few hundredths of an Å off its own minimum, or still the last one's. One k-point can split bonds that should be equal, by as much as 6% for a soft centre in a narrow gap, and so a splitting of that size doesn't show a real distortion. A guest's move off its site may be false too. Orbitals are Kohn–Sham ones at the supercell's one k-point, which misses the band edges, and count from that functional's own valence-band top with no correction for the cell's charge, so they aren't transition levels. The nearest atoms needn't all be bonded.", "host_band_edges_on_r²SCAN's_structure_with_the_mean_potentials_aligned": {"r²SCAN": {"valence_band_top_eV": 0.0, "conduction_band_bottom_eV": 2.48}, "HSE06": {"valence_band_top_eV": -0.94, "conduction_band_bottom_eV": 2.82}}, "host_static_permittivity_in_r²SCAN_principal_values": [10.5, 14.3, 14.3], "r²SCAN": {"moments_and_shares": "within VASP's atomic spheres", "nearest_atoms_of_the_replaced_atom_Å": {"O": [1.88, 1.88, 1.88, 1.88, 1.9, 1.9]}, "by_charge": {"+1": {"nearest_atoms_Å": {"O": [1.76, 1.78, 1.78, 1.78, 1.78, 1.91]}, "guest_off_its_site_Å": 0.1, "largest_move_of_a_host_atom_Å": 0.11, "percent_of_the_trapped_carrier_on_the_guest": 0}, "0": {"no_atom_moved_in_this_functional": true, "nearest_atoms_Å": {"O": [1.79, 1.79, 1.79, 1.79, 1.83, 1.84]}, "guest_off_its_site_Å": 0.0, "largest_move_of_a_host_atom_Å": 0.1, "the_cell's_moment_μB": 0, "highest_filled_orbital": {"eV": -0.15, "percent_on_the_guest": 0}, "lowest_empty_orbital": {"eV": 3.5, "percent_on_the_guest": 1}}}}, "HSE06": {"moments_and_shares": "Hirshfeld's and Voronoi's, in our DFT code", "nearest_atoms_of_the_replaced_atom_Å": {"O": [1.88, 1.88, 1.88, 1.88, 1.91, 1.91]}, "by_charge": {"0": {"nearest_atoms_Å": {"O": [1.79, 1.79, 1.79, 1.79, 1.85, 1.86]}, "guest_off_its_site_Å": 0.0, "largest_move_of_a_host_atom_Å": 0.09, "the_cell's_moment_μB": 0, "highest_filled_orbital": {"eV": -0.16, "percent_on_the_guest": 0}, "lowest_empty_orbital": {"eV": 4.86, "percent_on_the_guest": 1}}}}, "DD-RSH-CAM": {"moments_and_shares": "Hirshfeld's and Voronoi's, in our DFT code", "nearest_atoms_of_the_replaced_atom_Å": {"O": [1.87, 1.87, 1.87, 1.87, 1.92, 1.92]}, "by_charge": {"+2": {"nearest_atoms_Å": {"O": [1.68, 1.69, 1.78, 1.83, 1.83, 1.83]}, "guest_off_its_site_Å": 0.27, "largest_move_of_a_host_atom_Å": 0.82, "the_cell's_moment_μB": 0, "highest_filled_orbital": {"eV": -0.21, "percent_on_the_guest": 0}, "lowest_empty_orbital": {"eV": 6.12, "percent_on_the_guest": 0}}, "+1": {"nearest_atoms_Å": {"O": [1.73, 1.78, 1.78, 1.78, 1.78, 2.0]}, "guest_off_its_site_Å": 0.18, "largest_move_of_a_host_atom_Å": 0.11, "the_cell's_moment_μB": 1, "moment_on_the_guest_μB": 0.01, "highest_filled_orbital": {"eV": -0.23, "percent_on_the_guest": 0}, "lowest_empty_orbital": {"eV": 3.48, "percent_on_the_guest": 0}}, "0": {"nearest_atoms_Å": {"O": [1.79, 1.79, 1.79, 1.79, 1.86, 1.86]}, "guest_off_its_site_Å": 0.0, "largest_move_of_a_host_atom_Å": 0.09, "the_cell's_moment_μB": 0, "highest_filled_orbital": {"eV": -0.16, "percent_on_the_guest": 0}, "lowest_empty_orbital": {"eV": 6.39, "percent_on_the_guest": 1}}}}}, "structure": {"host": {"relaxed_in": "r²SCAN", "relaxed_by": "our DFT code", "cell": {"a": 4.412, "c": 2.87}, "sites": [["Ge", "2a", 0, 0, 0], ["O", "4f", 0.3061, 0.3061, 0]], "starting_structure": "a measured one from the Crystallography Open Database"}, "defect_in_r²SCAN": {"supercell_vectors_Å": [[0.0, 8.823, -5.74], [8.823, 0.0, -5.74], [-8.823, 0.0, -5.74]], "the_16_nearest_atoms_from_the_guest_by_charge_Å": {"+1": [["O", -1.25, -1.25, 0.0], ["O", 0.9, -0.75, 1.34], ["O", 0.9, -0.76, -1.34], ["O", -0.75, 0.9, -1.34], ["O", -0.75, 0.9, 1.34], ["O", 1.35, 1.35, 0.0], ["Ge", 0.07, 0.07, -2.85], ["Ge", 0.07, 0.07, 2.85], ["O", 1.42, -3.0, 0.0], ["O", -3.0, 1.42, 0.0], ["Ge", -2.13, -2.13, 1.44], ["Ge", -2.13, -2.13, -1.44], ["O", -1.27, -1.27, -2.86], ["O", -1.27, -1.27, 2.86], ["O", 3.15, -1.28, 0.0], ["O", -1.28, 3.15, 0.0]], "0": [["O", 0.83, -0.83, 1.35], ["O", 0.83, -0.83, -1.35], ["O", -0.83, 0.83, 1.35], ["O", -0.83, 0.83, -1.35], ["O", 1.3, 1.3, 0.0], ["O", -1.3, -1.3, 0.0], ["Ge", 0.0, 0.0, 2.84], ["Ge", 0.0, 0.0, -2.84], ["O", 3.08, -1.35, 0.0], ["O", -1.36, 3.08, 0.0], ["O", -3.08, 1.35, 0.0], ["O", 1.35, -3.08, 0.0], ["Ge", 2.19, 2.19, 1.42], ["Ge", 2.19, 2.19, -1.42], ["Ge", -2.19, -2.19, 1.42], ["Ge", -2.19, -2.19, -1.43]]}}}, "notes": {"on all the methods": ["Charges from +2 to −2 were calculated, in a supercell of 96 atoms whose images lie 10.5 Å apart. There, at one mean-value k-point, away from Γ, VASP relaxed 24 defect structures with PBEsol, and then, with r²SCAN, the best at each charge that the defect held. A relaxation stops, often at its first step in the second functional, once it is predicted to gain under 4 meV more in the first or 8 meV in the second (16 after its first step), and that gain is counted. One that runs out of steps may have up to 50 meV left. The size correction (after Kumagai and Oba) uses a static permittivity of 10.5 to 14.3 by axis. Of the structures in PBEsol, 4 began from random distortions, at a charge of 0. Where PBEsol left other forms near the best there, the lowest few were relaxed in r²SCAN too. That stage found no clearly lower state that is counted.", "An electron that might trap itself beside it wasn't sought.", "Only the nearest neighbours are listed, so longer bonds may be left out.", "Every value leaves out spin–orbit coupling, which in r²SCAN hardly changes the host's gap.", "The host was relaxed with its symmetry kept. On a coarser k-mesh that both codes took, VASP's gap with the supercell's PAW files differs from our DFT code's in HSE06 by −0.042 eV (−1.1%), and in DD-RSH-CAM by −0.134 eV (−2.6%). The conduction-band bottom is set by our DFT code's gap, so depths below it from VASP's cells would change by as much against VASP's own.", "DD-RSH-CAM's share of exact exchange comes from the electronic permittivity in r²SCAN, and wasn't made self-consistent. Fitted to the screening in the random-phase approximation on r²SCAN's bands, its inverse range is 1.53 Å⁻¹.", "The search can still miss a lower structure. In 91 settled defects of a random sample, twelve further random starting structures at each charge that they held lowered the least energy at some Fermi level by over 0.1 eV in 11, in r²SCAN's first supercell. The median of those falls was 0.4 eV (17% of the gap), and the largest 1.9 eV. Counting unstable charges too, 27 of 424 states fell by over 0.1 eV. This record's values include no such further random structures.", "To scale any error here, 0.1 eV is 2.7% of this crystal's gap in HSE06. The tests and other runs of ours that the methods' notes cite mostly used earlier builds of the programs."], "on r²SCAN": ["Aligned by the mean electrostatic potential, HSE06's valence-band top lies 0.94 eV below r²SCAN's, and its conduction-band bottom 0.34 eV above r²SCAN's, whose gap is 2.48 eV with the supercell's settings. Unless it is said below, a deep level stays put while those edges move, so its depth changes by that edge's shift.", "With r²SCAN, VASP also relaxed the states that are stable or nearly so in a larger supercell, of 234 atoms whose images lie 13.5 Å apart, and corrected them likewise. That changed their energies by −0.03 eV at +1 with the hole trapped and −0.02 eV at 0. The results include those changes, while the structures are the first cell's. Any other charge takes the change of the nearest one that was repeated without a trapped carrier. Counting from the valence-band top, the first cell alone gave (+1/0) at 0.21 eV.", "At the level (+1/0) the hole is localised on a single O (one with 2 Ge and 1 Si neighbours). Its energy is taken from the orbital that it empties, in the distorted cell with that orbital filled, since r²SCAN would spread it out, and moves with the valence-band top from r²SCAN to HSE06.", "At a charge of 0, it has 6 O at 1.79 to 1.84 Å, where Ge had 6 O at 1.88 to 1.91 Å. At a charge of +1 the defect has the localised hole. 56% of its orbital is on one O. The O's bond to Si, of 1.83 Å, lengthens by 0.08 Å, and its 2 bonds to Ge, of 1.90 Å, lengthen by 0.08 Å.", "The following capture's numbers are only for information, and aren't settled, since the carrier is loosely trapped, and in an earlier test in GaN such a one's emission came out 0.8 eV too low, or 23% of its gap. At a charge of +1 the defect can capture an electron from the conduction-band bottom, which frees 3.53 eV. The atoms then move, by 1.2 amu^½ Å in mass-weighted distance, and give 0.92 eV to phonons, so the emission peaks at 2.61 eV. That relaxation includes its change of +0.14 eV from the first supercell to the larger one in r²SCAN. Of the first supercell's 0.78 eV, 0.33 eV is the correction for the cell's size, mostly for the ions' polarisation beyond it. The motion and its forces are only those within the cell. By the forces that set off that motion, the phonons' mean energy is 75 meV, and so the Huang–Rhys factor is 12. That makes the band 0.62 eV wide at half its height in the cold, and 0.65 eV at 300 K. The two states' parabolas cross 1.9 eV up, which is the classical barrier to capture without light. Any error in HSE06's gap passes into these energies.", "With the Fermi level at the valence-band top, the formation energy is 1.68 eV at a charge of +2. By these runs that charge is never stable, and in a larger cell the defect may not keep it.", "O₂ is taken as no richer than at 1000 K and 1 bar, and all else is at 0 K.", "At a charge of +1 the hole is no deeper than so loose a carrier can come out too deep, so it may not be localised at all. In GaN, two holes that spread as far over their neighbours as this one still came out about 0.2 eV too deep, or 6% of its gap, in the larger supercell. HSE06 often makes so wide a gap too narrow, by a few tenths of an eV or, in the widest, by over 2 eV, so levels may lie further from one edge or both than is given, and one just inside the true gap may be missed. The edges' error also passes into the formation energies of charged states, and of those with a shallow or localised carrier.", "The chemical potentials rest on energies at 0 K in r²SCAN, by our DFT code, of the elements, the host and any competing phases, each relaxed within its symmetry and searched for lower magnetic states in small cells. Those phases were picked from lists of known and predicted crystals by earlier calculations and learned potentials' estimates, so one may have been missed. Unmeasured cells that seem to be only the host with a little of the guest weren't counted.", "The formation energy depends only on the difference between the two chemical potentials, and other pairs may give the same."], "on HSE06": ["Our DFT code then relaxed the perfect cell and three of the defect's structures in HSE06, on the same lattice. The perfect cell's atoms moved by up to 0.01 Å, which gained 0.04 eV, and the defect's structures were given the same moves beforehand. The valence-band top and the gap of 3.78 eV are HSE06's by our DFT code for the crystal's own cell, whose atoms were relaxed likewise, but on a k-mesh and with its symmetry kept. That widened the gap by 0.02 eV.", "At each structure's end our DFT code searched for a lower electronic state, with the net spin free. The atoms were held in that search, so it can miss a state that is lower only once they have moved. For the states that count it found none more than 0.03 eV lower.", "With r²SCAN, VASP also relaxed the states that are stable or nearly so in a larger supercell, of 234 atoms whose images lie 13.5 Å apart, and corrected them likewise. That changed their energies by −0.03 eV at +1 and −0.02 eV at 0. HSE06 wasn't run in that cell, and its energies at those charges are given the same changes. Any other charge takes the change of the nearest one that was repeated without a trapped carrier. Where its own hole is spread and not trapped, that state takes the change of the one without it.", "The defect is neutral at every Fermi level, with no level found in the gap. No positive state was found to be stable in the gap (though the crossing (+1/0) lies only 0.13 eV inside the valence band). No negative state was found to be stable in the gap.", "Counting from the valence-band top, the study from r²SCAN's energies, in HSE06's gap of 3.76 eV on r²SCAN's structure, has (+1/0) at 0.22 eV. That study's energy at a charge of +1 isn't plain r²SCAN's, whose self-interaction tends to spread a carrier. The trapped hole's energy is taken from its orbital, as calculated in the same structure without that carrier.", "At a charge of 0, it has 6 O at 1.79 to 1.86 Å, where Ge had 6 O at 1.87 to 1.92 Å.", "At a charge of +2 it can rearrange, but the best such structure that was found misses being stable by 0.64 eV where it comes nearest: it has 6 O at 1.68 to 1.84 Å, where Ge had 6 O at 1.87 to 1.92 Å, and lies 0.3 Å off the site, and one O atom has moved 0.8 Å off its site, and two O have formed a bond of 1.48 Å.", "The defect's own relaxation in HSE06 gained 0.10 eV at +2, 0.04 eV at +1 and 0.01 eV at 0.", "HSE06 often makes so wide a gap too narrow, by a few tenths of an eV or, in the widest, by over 2 eV, so levels may lie further from one edge or both than is given, and one just inside the true gap may be missed."], "on DD-RSH-CAM": ["Our DFT code then relaxed the perfect cell and three of the defect's structures in DD-RSH-CAM, on the same lattice. The perfect cell's atoms moved by up to 0.01 Å, which gained 0.12 eV, and the defect's structures were given the same moves beforehand. The valence-band top and the gap of 5.19 eV are DD-RSH-CAM's by our DFT code for the crystal's own cell, whose atoms were relaxed likewise, but on a k-mesh and with its symmetry kept. That widened the gap by 0.04 eV. DD-RSH-CAM's share of exact exchange falls from 100% at short range to 25% at long range, which is the inverse of the crystal's electronic permittivity, and is half way between at 0.3 Å.", "At each structure's end our DFT code searched for a lower electronic state, with the net spin free. The atoms were held in that search, so it can miss a state that is lower only once they have moved. For the states that count it found none more than 0.03 eV lower.", "With r²SCAN, VASP also relaxed the states that are stable or nearly so in a larger supercell, of 234 atoms whose images lie 13.5 Å apart, and corrected them likewise. That changed their energies by −0.03 eV at +1 and −0.02 eV at 0. DD-RSH-CAM wasn't run in that cell, and its energies at those charges are given the same changes. Any other charge takes the change of the nearest one that was repeated without a trapped carrier. Where its own hole is spread and not trapped, that state takes the change of the one without it.", "As the Fermi level rises through the gap, the defect's charge goes from +2 to +1, then 0. (+2/+1) lies 0.48 eV above the valence-band top and 4.72 eV below the conduction-band bottom. (+1/0) lies 1.05 eV above the valence-band top and 4.14 eV below the conduction-band bottom. No negative state was found to be stable in the gap.", "Counting from the valence-band top, the study from r²SCAN's energies, in HSE06's gap of 3.8 eV, has (+1/0) at 0.22 eV. That puts (+1/0) 3.53 eV below HSE06's conduction-band bottom. That study's energy at a charge of +1 isn't plain r²SCAN's, whose self-interaction tends to spread a carrier. The trapped hole's energy is taken from its orbital, as calculated in the same structure without that carrier.", "At a charge of 0, it has 6 O at 1.79 to 1.86 Å, where Ge had 6 O at 1.87 to 1.92 Å. At a charge of +1, with one unpaired electron and 85% of the atoms' spin on one O, it has 6 O at 1.73 to 2.00 Å, where Ge had 6 O at 1.87 to 1.92 Å. At a charge of +2, it has 6 O at 1.68 to 1.83 Å, where Ge had 6 O at 1.87 to 1.92 Å, and lies 0.3 Å off the site, and one O atom has moved 0.8 Å off its site, and two O have formed a bond of 1.45 Å.", "The defect's own relaxation in DD-RSH-CAM gained 0.20 eV at +2, 0.21 eV at +1 and 0.02 eV at 0.", "At a charge of +1 the defect can capture an electron from the conduction-band bottom, which frees 4.14 eV. The atoms then move, by 2.0 amu^½ Å in mass-weighted distance, and give 1.51 eV to phonons, so the emission peaks at 2.63 eV. Of that relaxation, 0.35 eV is the correction for the cell's size, mostly for the ions' polarisation beyond it. The motion and its forces are only those within the cell. By the forces that set off that motion, the phonons' mean energy is 68 meV, and so the Huang–Rhys factor is 22. That makes the band 0.76 eV wide at half its height in the cold, and 0.81 eV at 300 K. The two states' parabolas cross 1.2 eV up, which is the classical barrier to capture without light. Any error in DD-RSH-CAM's gap passes into these energies. Stiff modes rule the phonons' mean energy, so the Huang–Rhys factor is a lower bound. This hybrid's light, as it's calculated here, wasn't checked against measurement.", "In our tests on oxides of Zn, Cd or main-group metals, DD-RSH-CAM's gap was usually wider than the measured one, in nine of them by 0.7 eV on average. So this gap may be too wide, and levels may lie nearer one edge or both than is given.", "The search didn't go past a charge of +2, at which two O are bonded to each other. Such a state can often take a further hole, so a higher charge may be stable.", "The search can miss holes that are trapped on separate anions, and the hybrid was given a further start for them only where its notes say so, on one choice of atoms. So a state with several holes may lie lower than any here, by some tenths of an eV or more, which would move or add levels on the valence band's side.", "At a charge of +2, some of the holes are in a bond between the host's own O atoms. In DD-RSH-CAM the lowest such bond that we found in the perfect crystal, calculated likewise, has its own level (+2/0) 0.50 eV above the valence-band top. To move two of the defect's holes into one far away would cost 0.55 eV at +2 (by that bond's energy in the first supercell).", "This Si has no valence electron left to give once the defect's charge is 0, so at +2 the further holes are on the host's atoms."]}, "run_times": ["HSE06 single point, with a search for lower states, in our DFT code (96 atoms): 311 s on 8 vCPUs (AMD EPYC).", "HSE06 relaxation, with a search for lower states, in our DFT code, 4 runs (96 atoms): 208 to 1,619 s each on 8 vCPUs (AMD EPYC, Intel Xeon).", "HSE06 band edges of the host in our DFT code (6 atoms): 5 s on 16 vCPUs (AMD EPYC).", "HSE06 relaxation of the host's own cell in our DFT code (6 atoms): 18 s on 8 vCPUs (AMD EPYC).", "HSE06 band edges of the host in our DFT code (6 atoms): 11 s on 8 vCPUs (AMD EPYC).", "DD-RSH-CAM single point, with a search for lower states, in our DFT code, 2 runs (96 atoms): 430 to 568 s each on 8 vCPUs (AMD EPYC, Intel Xeon).", "DD-RSH-CAM relaxation, with a search for lower states, in our DFT code, 4 runs (96 atoms): 293 to 4,476 s each on 8 vCPUs (AMD EPYC, Intel Xeon).", "DD-RSH-CAM band edges of the host in our DFT code (6 atoms): 8 s on 16 vCPUs (AMD EPYC).", "DD-RSH-CAM relaxation of the host's own cell in our DFT code (6 atoms): 23 s on 8 vCPUs (AMD EPYC).", "DD-RSH-CAM band edges of the host in our DFT code (6 atoms): 26 s on 8 vCPUs (AMD EPYC).", "HSE06 single point of a reference in our DFT code, 2 runs (2 atoms): 11 to 20 s each on 8 vCPUs (AMD EPYC).", "r²SCAN single point, with a search for lower states, in our DFT code, 3 runs (96 atoms): 44 to 65 s each on 8 vCPUs (AMD EPYC).", "r²SCAN single point of a reference in our DFT code, 2 runs (2 atoms): 3 to 4 s each on 8 vCPUs (AMD EPYC)."]}